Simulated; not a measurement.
{"material": "amorphous SiO₂/largely crystalline HfO₂ with an oxide layer of 50% Ca and 50% Sn", "family": "dipole layers between amorphous silica and largely crystalline hafnia", "design": {"dopant": "Sn", "codopant": "Ca", "share": 50}, "added_cations_1e14_per_cm2": {"Ca": 3.63, "Sn": 3.63}, "method": "Learned potentials made this structure. NEP89 quenched the two films, and PET-MAD relaxed them, and then, with every mass set to 25 u, melted the middle of the stack at 5000 K, held it at 3200 K for 4.5 ps, cooled it to 1400 K in 9 ps and then to 100 K, and relaxed it. r²SCAN at 500 eV (PAW, Γ point, dipole correction) then relaxed it for up to 12 steps, towards 0.12 eV/Å. Atoms tagged 0 stayed where the potentials put them, and those tagged 2 moved as one body. The undoped stacks' and crystalline oxides' values were calculated beforehand in the DFT code, with the same PAW files. A threshold shift is the vacuum step of a blank, which is the same stack with a layer of HfO₂, less this stack's.", "check_against_measurements": "This method missed its check: for six elements, differences between mean shifts were 0.32 V off, where 0.25 was allowed and predicting no change gives 0.44. That supports a large change's direction, and not its size. The other quantities are unchecked. No measured shift was compared for Ca. No measured shift was compared for Sn.", "limits": "There is no silicon channel, gate metal or fixed charge, and the layer was put at the interface by hand. The potentials have no explicit long-range electrostatics. PET-MAD's energies favour large dipoles more than r²SCAN's do, so it probably exaggerates differences between layers. The slab's free faces can set its gap. The melt's height is fixed by an assumed volume for each oxide, which the added thickness mostly repeats.", "note": "This is one small glass. Its step scatters from glass to glass by 0.6 to 1.2 V, depending on the layer, so only the mean of many is a prediction. A state's shares are as the DFT code divides it among the atoms, and another division would give other shares.", "zero_of_the_shifts": "The blank only adds HfO₂ to HfO₂, which should shift nothing, yet its vacuum step lies 0.26 ± 0.05 V from that of the stack with no layer, for an unknown cause. So the zero of these shifts is unsure by about that much, and those from the blank were mostly more negative than the measured ones.", "threshold_shift_of_all_cells_V": {"mean": -0.522, "standard_error": 0.074, "cells": 123, "mean_from_the_stack_with_no_layer": -0.273}, "r2SCAN": {"vacuum_step_hafnia_less_silica_eV": -2.743, "slab_gap_eV": 2.172, "highest_filled_state_shares": {"Si": 0.03, "O": 0.94, "Hf": 0.0, "Ca": 0.02, "Sn": 0.0}, "lowest_empty_state_shares": {"Si": 0.01, "O": 0.55, "Hf": 0.06, "Ca": 0.02, "Sn": 0.36}, "threshold_shift_V": 1.27, "largest_force_left_eV_per_angstrom": 1.424, "dopants": {"Ca": {"effective_coordination_number": 4.21, "oxygen_bond_angstrom": 2.325, "share_of_its_oxygens_on_Si": 0.24, "share_of_its_oxygens_on_Hf": 0.71}, "Sn": {"effective_coordination_number": 5.26, "oxygen_bond_angstrom": 2.046, "share_of_its_oxygens_on_Si": 0.22, "share_of_its_oxygens_on_Hf": 0.67}}, "Si_O_Si_bridges": 44, "oxygens_on_one_Si": 8, "O_O_bonds": 0}, "structure_from_the_learned_potentials": {"cell_angstrom": [10.5, 10.5, 29.0], "elements": "Si Si O O O O O Si O O Si O O O Si O O O Si O O Si Si O O O O Si O O O O Si O Si O Si O Si O O O O O Si O Si Si Si O O Si Si O O O O O O Si O O O O O Si O Si Si O Si O O O O Hf O Hf Hf Hf O O O O O O Hf Hf Hf O O O Hf Hf Hf O O O O O Hf O O O O Hf Hf O O Hf O Hf O O O Hf Hf O O O Hf Hf O O Hf O Hf Hf O Hf O Hf O O O O O O O O O O O O O O Ca O Sn O O O O Sn O Ca Sn O Ca O O Ca Sn O", "tags": "00011101010000001100100100011011000111101101111110000000010110110001011022212212211211211212211211212222111122221212121212111122212211111111222211111111111111111111", "positions_angstrom": [[7.484, 8.54, 6.179], [7.099, 0.85, 6.168], [1.597, 6.34, 5.837], [5.904, 0.118, 11.987], [4.513, 4.283, 15.07], [8.239, 9.506, 11.462], [4.735, 9.194, 8.846], [1.529, 7.884, 11.051], [6.748, 2.186, 5.302], [7.964, 0.486, 13.601], [2.865, 2.581, 6.304], [6.34, 3.605, 7.412], [8.898, 7.745, 6.226], [1.711, 3.65, 5.868], [1.023, 4.974, 6.479], [5.766, 0.5, 7.068], [2.986, 5.156, 12.559], [8.04, 4.475, 11.841], [5.43, 6.338, 5.943], [4.28, 2.982, 5.664], [5.412, 4.48, 12.086], [6.027, 9.98, 8.318], [9.657, 0.68, 7.998], [6.633, 2.448, 10.922], [5.428, 6.012, 7.558], [2.886, 7.628, 7.794], [1.308, 4.886, 8.081], [3.842, 3.953, 11.927], [1.538, 6.452, 10.253], [9.919, 5.189, 6.287], [6.678, 0.292, 9.526], [10.145, 5.672, 12.578], [6.574, 5.019, 8.195], [10.076, 2.051, 8.792], [5.82, 3.424, 5.871], [1.826, 1.916, 10.09], [5.828, 1.067, 10.68], [3.569, 2.554, 12.612], [7.191, 9.841, 12.693], [6.456, 7.503, 5.513], [4.387, 1.346, 9.968], [9.811, 5.142, 9.945], [7.07, 8.876, 7.728], [8.418, 10.302, 16.055], [6.633, 4.036, 11.165], [6.52, 4.828, 9.756], [9.621, 4.617, 11.474], [7.936, 1.092, 15.117], [9.581, 9.776, 10.642], [3.097, 2.569, 7.904], [2.08, 8.963, 5.708], [1.762, 10.338, 6.538], [2.645, 7.499, 6.189], [8.332, 1.097, 7.188], [2.472, 10.2, 7.982], [7.482, 9.965, 5.368], [10.321, 6.966, 8.238], [2.59, 8.79, 10.214], [4.007, 6.961, 5.5], [0.544, 5.844, 9.168], [1.851, 7.67, 12.601], [2.395, 1.121, 5.784], [9.401, 9.968, 9.033], [3.617, 3.832, 10.266], [0.201, 0.15, 6.868], [9.241, 6.435, 7.116], [7.943, 5.784, 7.808], [0.25, 1.992, 10.332], [3.154, 8.936, 8.716], [10.28, 0.658, 11.117], [3.244, 2.432, 9.537], [5.884, 4.93, 5.215], [5.607, 4.159, 21.768], [5.609, 7.66, 21.762], [8.134, 0.666, 21.962], [7.902, 6.207, 17.747], [8.131, 7.664, 21.959], [4.35, 0.659, 23.346], [5.478, 0.685, 19.648], [9.6, 4.162, 23.357], [2.88, 7.656, 21.952], [1.436, 5.893, 20.208], [9.676, 5.683, 16.219], [0.36, 0.672, 21.764], [9.38, 7.852, 17.725], [9.422, 5.892, 19.536], [4.352, 4.157, 23.351], [5.422, 4.197, 19.554], [8.111, 9.599, 18.201], [5.64, 2.411, 23.725], [4.146, 4.42, 17.833], [0.356, 4.159, 21.774], [9.6, 7.662, 23.346], [10.314, 3.623, 16.006], [0.087, 4.181, 19.649], [3.201, 2.405, 23.78], [6.828, 9.594, 20.1], [6.748, 2.489, 20.186], [0.392, 9.414, 23.708], [6.861, 5.999, 16.085], [1.768, 9.41, 22.241], [0.358, 7.658, 21.764], [2.884, 0.662, 21.955], [3.201, 9.407, 23.766], [6.772, 5.747, 19.563], [0.233, 0.719, 19.656], [2.604, 2.488, 18.055], [6.809, 0.812, 18.139], [8.45, 5.917, 23.779], [9.604, 0.663, 23.349], [5.611, 0.669, 21.766], [1.764, 2.409, 22.254], [9.497, 2.446, 20.131], [5.64, 9.41, 23.713], [2.051, 6.559, 15.336], [7.016, 5.912, 22.251], [2.843, 5.845, 18.617], [8.132, 4.163, 21.971], [1.326, 7.303, 18.177], [3.202, 5.912, 23.777], [2.492, 9.172, 18.186], [7.019, 9.414, 22.249], [1.506, 2.48, 20.062], [6.686, 3.683, 17.88], [5.417, 3.159, 16.316], [9.508, 9.412, 19.756], [4.349, 7.657, 23.341], [1.764, 5.907, 22.253], [8.453, 9.413, 23.777], [10.461, 7.592, 19.667], [0.39, 5.914, 23.725], [7.016, 2.413, 22.256], [1.259, 9.207, 16.497], [4.15, 5.739, 20.051], [6.938, 7.983, 17.909], [3.904, 1.954, 16.615], [4.269, 2.333, 19.411], [1.552, 9.209, 20.023], [1.3, 2.425, 16.443], [4.222, 9.82, 18.994], [8.452, 2.412, 23.785], [5.64, 5.911, 23.718], [0.392, 2.409, 23.728], [2.88, 4.158, 21.968], [1.814, 0.623, 18.341], [9.405, 0.859, 18.17], [8.132, 6.852, 14.217], [6.527, 1.797, 15.42], [8.102, 2.375, 18.62], [10.365, 3.176, 11.37], [1.507, 4.317, 18.157], [9.39, 3.757, 17.922], [0.052, 8.526, 10.893], [0.01, 10.1, 14.968], [0.941, 4.182, 14.453], [4.592, 6.397, 15.666], [0.403, 7.308, 16.293], [6.871, 8.51, 13.496], [5.396, 7.748, 19.485], [3.762, 7.468, 17.757], [9.042, 2.302, 15.277], [2.757, 2.793, 14.61], [1.455, 5.898, 13.505], [9.962, 8.111, 14.718]]}, "structure_after_r2SCAN": {"cell_angstrom": [10.5, 10.5, 29.0], "elements": "Si Si O O O O O Si O O Si O O O Si O O O Si O O Si Si O O O O Si O O O O Si O Si O Si O Si O O O O O Si O Si Si Si O O Si Si O O O O O O Si O O O O O Si O Si Si O Si O O O O Hf O Hf Hf Hf O O O O O O Hf Hf Hf O O O Hf Hf Hf O O O O O Hf O O O O Hf Hf O O Hf O Hf O O O Hf Hf O O O Hf Hf O O Hf O Hf Hf O Hf O Hf O O O O O O O O O O O O O O Ca O Sn O O O O Sn O Ca Sn O Ca O O Ca Sn O", "tags": "00011101010000001100100100011011000111101101111110000000010110110001011022212212211211211212211211212222111122221212121212111122212211111111222211111111111111111111", "positions_angstrom": [[7.484, 8.54, 6.179], [7.099, 0.85, 6.168], [1.597, 6.34, 5.837], [5.74, -0.044, 11.879], [4.258, 4.623, 14.951], [8.215, 9.454, 11.385], [4.735, 9.194, 8.846], [1.553, 7.876, 11.019], [6.748, 2.186, 5.302], [7.825, 0.691, 13.229], [2.865, 2.581, 6.304], [6.34, 3.605, 7.412], [8.898, 7.745, 6.226], [1.711, 3.65, 5.868], [1.023, 4.974, 6.479], [5.766, 0.5, 7.068], [2.754, 4.737, 12.478], [8.023, 4.499, 11.881], [5.43, 6.338, 5.943], [4.28, 2.982, 5.664], [5.401, 4.639, 12.04], [6.027, 9.98, 8.318], [9.657, 0.68, 7.998], [6.535, 2.431, 11.059], [5.428, 6.012, 7.558], [2.886, 7.628, 7.794], [1.308, 4.886, 8.081], [3.953, 3.882, 11.805], [1.55, 6.447, 10.24], [9.919, 5.189, 6.287], [6.669, 0.346, 9.512], [10.118, 5.668, 12.635], [6.574, 5.019, 8.195], [10.076, 2.051, 8.792], [5.82, 3.424, 5.871], [1.822, 2.013, 10.153], [5.756, 1.048, 10.665], [3.927, 2.455, 12.486], [7.131, 9.863, 12.548], [6.456, 7.503, 5.513], [4.332, 1.288, 9.929], [9.826, 5.164, 9.981], [7.07, 8.876, 7.728], [8.313, 10.864, 15.746], [6.628, 4.039, 11.173], [6.579, 4.771, 9.752], [9.597, 4.615, 11.476], [7.861, 1.459, 14.628], [9.602, 9.761, 10.636], [3.097, 2.569, 7.904], [2.08, 8.963, 5.708], [1.762, 10.338, 6.538], [2.645, 7.499, 6.189], [8.332, 1.097, 7.188], [2.472, 10.2, 7.982], [7.482, 9.965, 5.368], [10.321, 6.966, 8.238], [2.587, 8.814, 10.22], [4.007, 6.961, 5.5], [0.547, 5.847, 9.15], [1.973, 7.585, 12.546], [2.395, 1.121, 5.784], [9.443, 9.953, 9.037], [3.733, 3.804, 10.179], [0.201, 0.15, 6.868], [9.241, 6.435, 7.116], [7.943, 5.784, 7.808], [0.23, 1.997, 10.325], [3.154, 8.936, 8.716], [10.306, 0.645, 11.125], [3.246, 2.412, 9.495], [5.884, 4.93, 5.215], [5.55, 3.909, 21.586], [5.552, 7.41, 21.579], [8.077, 0.416, 21.78], [7.874, 5.931, 17.566], [8.074, 7.414, 21.777], [4.293, 0.409, 23.163], [5.433, 0.455, 19.512], [9.543, 3.912, 23.175], [2.823, 7.406, 21.77], [1.374, 5.583, 19.945], [9.582, 5.748, 15.998], [0.303, 0.422, 21.582], [9.381, 7.773, 17.674], [9.39, 5.66, 19.304], [4.295, 3.907, 23.168], [5.34, 3.951, 19.388], [8.023, 9.253, 18.325], [5.583, 2.161, 23.543], [3.965, 4.069, 17.724], [0.299, 3.91, 21.592], [9.543, 7.413, 23.164], [10.279, 3.703, 15.811], [0.002, 3.914, 19.447], [3.144, 2.155, 23.598], [6.751, 9.27, 19.959], [6.684, 2.243, 19.983], [0.335, 9.164, 23.526], [6.725, 5.653, 15.99], [1.712, 9.16, 22.059], [0.301, 7.408, 21.581], [2.827, 0.412, 21.772], [3.144, 9.157, 23.584], [6.716, 5.444, 19.356], [0.317, 0.452, 19.511], [2.646, 2.265, 17.801], [6.847, 0.484, 18.041], [8.394, 5.668, 23.596], [9.547, 0.413, 23.166], [5.554, 0.42, 21.584], [1.707, 2.16, 22.072], [9.43, 2.107, 19.741], [5.583, 9.16, 23.53], [1.898, 6.668, 15.19], [6.959, 5.662, 22.068], [2.743, 5.603, 18.333], [8.075, 3.913, 21.789], [1.284, 7.14, 17.976], [3.145, 5.662, 23.594], [2.516, 8.938, 18.064], [6.962, 9.164, 22.067], [1.424, 2.295, 19.863], [6.49, 3.366, 17.696], [5.243, 3.381, 15.998], [9.439, 9.181, 19.794], [4.292, 7.407, 23.158], [1.707, 5.657, 22.071], [8.396, 9.163, 23.595], [10.438, 7.36, 19.511], [0.334, 5.664, 23.542], [6.959, 2.163, 22.074], [1.314, 9.275, 16.477], [4.053, 5.52, 19.775], [6.912, 7.726, 17.743], [3.728, 2.012, 16.149], [4.175, 1.995, 19.149], [1.488, 9.029, 19.841], [0.851, 1.882, 16.103], [4.254, 9.548, 18.843], [8.395, 2.162, 23.602], [5.583, 5.661, 23.535], [0.335, 2.159, 23.545], [2.824, 3.908, 21.786], [1.918, 0.452, 18.224], [9.565, 0.376, 17.885], [8.215, 6.928, 14.012], [6.499, 2.198, 15.047], [7.986, 2.116, 18.321], [10.306, 3.158, 11.405], [1.31, 3.955, 17.759], [9.171, 3.612, 17.669], [0.066, 8.514, 10.986], [-0.181, 10.527, 15.962], [1.021, 4.163, 14.433], [4.66, 6.679, 15.374], [0.324, 7.432, 16.114], [6.93, 8.557, 13.468], [5.322, 7.426, 19.314], [3.732, 7.224, 17.548], [9.051, 2.584, 14.744], [2.69, 2.714, 14.132], [1.493, 5.863, 13.407], [9.788, 8.722, 15.006]]}, "run_times": ["melt and quench of 2 cells with the learned potential PET-MAD, 64 runs (164 atoms): 2,916 to 5,098 s each on 4 vCPUs (AMD EPYC, Intel Xeon).", "r²SCAN relaxation, 128 runs (164 atoms): 119 to 1,020 s each on 16 vCPUs (AMD EPYC, Intel Xeon).", "HSE06 single point, 2 runs (164 atoms): 821 to 843 s each on 16 vCPUs (Intel Xeon)."]}